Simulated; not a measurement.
{"formula": "FeF2", "space_group": "P4_2/mnm", "property": "refractive index and optical absorption", "method": {"name": "r²SCAN+U by independent particles, moved to HSE06's gap, without excitons, local fields, phonons or spin–orbit coupling", "program": "dft", "known_error": "We have no test on magnets, and in our tests on 54 other crystals with direct gaps over 1.2 eV, it missed the refractive index measured below the gap by 3% on average."}, "notes": ["In a magnet one shift for all transitions is crude, and those within an ion's own shell, which colour many such crystals, are missing.", "The onsets share the error of HSE06's gap. In our tests on 44 magnetic insulators of 3d metals, HSE06 missed the measured gap, mostly an edge of absorption, by 0.7 eV on average, and was usually too wide.", "The remaining notes are on the crystal's structure and ground state.", "In our tests on five chlorides and bromides, the gap in r²SCAN with a U was up to 1.5 eV too narrow. We have tested no fluoride, whose gap may be several eV too narrow.", "r²SCAN+U can choose the wrong magnetic order, or give one to a crystal that really has none."], "caution": "Some of these results are doubtful; see the notes after them.", "structure": {"cell": {"a": 4.704, "c": 3.322}, "sites": [["Fe", "2a", 0, 0, 0], ["F", "4f", 0.3007, 0.3007, 0]], "relaxed_in": "r²SCAN+U (U = 2.5 eV on Fe)", "starting_structure": "a measured one from the Crystallography Open Database"}, "values": {"refractive_index_at_long_wavelengths": 1.55, "electronic_permittivity": 2.39, "refractive_index_at_589_nm": 1.56, "birefringence_at_long_wavelengths": 0.004, "birefringence_at_589_nm": 0.004, "abbe_number": 57, "onset_of_direct_absorption_at_1_per_μm_eV": 4.92, "onset_above_band_gap_eV": 1.3, "onset_of_direct_absorption_at_10_per_μm_eV": 6.09, "direct_absorption_at_589_nm_per_μm": 0, "efficiency_of_an_ideal_solar_cell_0.5_μm_thick_by_direct_absorption_percent": 0.0}, "measured": ["Measured: refractive index 1.514 (tetragonal, single crystal, at 589 nm, in the basal plane, 298 K).", "Measured: refractive index 1.528 (at 589 nm, along c)."], "ground_state": {"method": "r²SCAN+U", "program": "dft", "energy_above_hull_meV_per_atom": 0, "magnetic_order": "antiferromagnetic"}, "notes_on_the_results": {"notes": ["Every transition is moved up by 0.71 eV, which makes the least direct gap 3.81 eV, as in HSE06. The band gap in HSE06 is 3.62 eV, and without phonons nothing is absorbed between the two.", "The transition across r²SCAN+U's least direct gap, at Γ, is forbidden or nearly so: its Kane energy 2|p|²/m is under 0.01 eV. No transition at that point up to 3.0 eV higher has a mean Kane energy of 1 eV.", "Direct absorption that is under 1 per μm, but can still matter in a thick piece, begins at the least direct gap of 3.81 eV.", "Some polarisation reaches 1 per μm at 4.72 eV, but from 5.28 to 5.97 eV none does, and only at 6.02 eV do they all. By axis, it is first reached at 6.02 eV across c and 4.72 eV along c.", "Up to 11 eV, the mean ε₂, smoothed, has 5 peaks, of which the lowest in energy and the most prominent are 0.16 at 5.1 eV, 0.89 at 8.0 eV, 1.7 at 8.9 eV and 2.2 at 10.5 eV.", "A weaker band lies below the main absorption, and the onset at 1 per μm may be either's.", "The remaining notes are on the crystal's structure and ground state.", "Only estimates put some other structures of this formula higher, so one may still be lower. They rest partly on a stored DFT result in the DFT code's r²SCAN+U+rVV10, shifted by a fit to the scale of the DFT code's r²SCAN+U, and partly on a structure that a learned potential relaxed, and DFT didn't."]}, "run_times": {"this_property": ["HSE06 single point with band energies (6 atoms, 175 k-points, bands at 3 k-points, spin-polarised): 31 s on 16 vCPUs (AMD EPYC).", "r²SCAN+U single point with independent-particle optics, 2 runs (6 atoms, 504 k-points, spin-polarised): 38 s (1 k-point for the optics, 20 empty bands) and 7.1 min (28 empty bands) on 4 vCPUs (Intel Xeon).", "Together these used 39 vCPU-minutes."]}}